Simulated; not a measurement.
{"title": "Infrared bands before and after a step. First ligand exchange, on α-cristobalite SiO₂(101) with 4.9 single silanols per nm²: Hf(MeCp)₂Me(OMe) binds at O–H and loses OMe as MeOH", "sort": "first ligand exchange", "process": "Steps of this sort occur in a precursor's half-cycle of atomic layer deposition. These molecules and this surface are one of many combinations that were calculated for comparison, and need not be a working process.", "equation": "O–H* + Hf(MeCp)₂Me(OMe) → O–Hf(MeCp)₂Me* + MeOH", "notation": "A star marks what is bound to the surface. MeCp is methylcyclopentadienyl, Me is methyl and OMe is methoxo.", "surface": "α-cristobalite SiO₂(101) with 4.9 single silanols per nm²", "molecules": ["Hf(MeCp)₂Me(OMe), methoxo(methyl)bis(methylcyclopentadienyl)hafnium", "MeOH, methanol"], "series": [{"series": "on several surfaces: Hf(MeCp)₂Me(OMe) binds at X–H and loses OMe as MeOH", "what_changes": "the surface", "here": "α-cristobalite SiO₂(101) with 4.9 single silanols per nm²"}, {"series": "on α-cristobalite SiO₂(101) with 4.9 single silanols per nm²: M(MeCp)₂Me(OMe) binds at O–H and loses OMe as MeOH", "what_changes": "the central atom M", "here": "Hf"}, {"series": "on α-cristobalite SiO₂(101) with 4.9 single silanols per nm²: a precursor of Hf binds at O–H and loses OMe as MeOH", "what_changes": "the rest of the precursor", "here": "Hf(MeCp)₂Me(OMe)"}, {"series": "on α-cristobalite SiO₂(101) with 4.9 single silanols per nm²: Hf(MeCp)₂Me(OMe) binds at O–H and loses L as HL", "what_changes": "which ligand L reacts", "here": "OMe"}], "method": {"structures": "The slab was cut from the bulk crystal, with two sheets of tetrahedra. Its lowest layers are held at the bulk's places, and their cut bonds are capped with H. Its top was annealed with the learned potential PET-MAD-S 1.6, and r²SCAN+rVV10 then chose among several forms. The cell has r²SCAN+rVV10's own lattice constants. A learned potential (or in a few steps a rule) proposed the step's product, and r²SCAN+rVV10 in our DFT code relaxed it and the surface before the step. Lower forms may exist. The periodic cell is 12.86 by 12.86 Å at 99°, with about 10 Å of vacuum along z. For this record each method relaxed all but the 40 held atoms again, in that same cell, by our quasi-Newton optimiser on VASP's forces, to 0.015 eV/Å unless a doubt says otherwise.", "dft": "Plane-wave PAW DFT in VASP 6.6.1, with a cutoff of 520 eV, the Γ point alone, Gaussian smearing of 0.01 eV, a dipole correction, and no spin unless a note says so. A value is r²SCAN+rVV10's unless it names another method.", "vibrations": "Each method's force constants are from central differences of its forces, at ±0.03 Å, or ±0.015 Å for an H on C, N, O, F or another H. Only the atoms whose positions are listed move: the added and the reacting groups, some other groups whose bond to H the step stretches, shortens or turns, and some of the atoms that hold them. The others are held in place, and atoms that a translation of the slab relates share their constants.", "bands": "A band gathers nearby modes with one assignment, and gives their summed intensity and their mean wavenumber, weighted by the intensities of r²SCAN+rVV10's modes. Another method's modes, and those with every moving H replaced by D, are matched by overlap, and left out where that is poor. Modes under 300 cm⁻¹ aren't given, nor the slab's own, nor most that are dark because like groups move out of phase. A band's coupling is the kinetic energy that the held neighbours would have as free masses, as a share of its own. It's stated from 4%, where the band is less sure, and the band is left out from 8%, or from 30% for a ligand's own motion. Some that are given still lie among the slab's own phonons, and would mix with them.", "assignments": "Our code makes the assignments, by each bond's share of the potential energy and the bends' kinetic energies. Shares are rough for bends, and for bonds in a ring or a bridge, so a name with a share under half is unsure too. “On” lists a group's bonded neighbours, and a dash says nothing of a bond's order. Symmetric and antisymmetric compare a bridge's bonds to like atoms, and otherwise the like bonds of the atom that is named first. A skeletal bend changes the directions of the named atom's bonds to heavy atoms. Its share is scaled down above 1100 cm⁻¹, where such motion is mostly recoil. A group is called hydrogen-bonded if its H points towards a C, N, O or F within 2.2 Å, and weakly so within 2.6 Å. Those limits are 2.3 and 2.9 Å for a heavier chalcogen or halogen, and 1.8 and 2.05 Å for a hydride. A force constant is the Cartesian one between the bond's two atoms, along the bond, and not a valence one.", "intensities": "An intensity is the usual double-harmonic one, per mole of cells, for only the named directions of the field. The normal one is from the slope of the whole cell's dipole, so it includes the slab's screening, and is that for a field in the vacuum. That slope is found from the forces in fields of ±0.1 V/Å in PBEsol, and otherwise from the displacements. The in-plane one sums both directions, from PBEsol's Born charges by perturbation theory, with no dipole correction. These are rough on so few k-points, and what their sum misses zero by is taken off the slab's own heavy atoms. ", "anharmonicity": "“With anharmonicity” is an estimate for stretches of H, which takes each bond as a Morse oscillator whose exponent is from DFT's forces at ±0.06 Å, with one exponent for all of a carbon's H. It's rough for hydrogen-bonded groups."}, "known_errors": ["Against 27 measured bands of groups on oxides and nitrides, mostly as powders or films, r²SCAN+rVV10's wavenumbers (with anharmonicity for stretches of H, and otherwise harmonic) are a median 1.5% off, or 27 cm⁻¹, with 11 too high. 25 are within 6%, and the worst is 9% off. Of 24 differences of 20 cm⁻¹ or more between like bands, 19 have the right sign, and their median error is 60%. 2 more measured bands couldn't be matched with a calculated one. 1 hadn't finished, and couldn't turn the verdict. That missed our marks, which were a median of 2.5%, nine in ten within 6%, four signs in five, and differences to 50%.", "Intensities weren't checked on surfaces. In 21 measured bands of 8 small gases, r²SCAN+rVV10's are a median 18% off, and lie between 0.7 and 1.6 times the measured ones, which are themselves unsure by 10 to 20%.", "On 10 structures, letting one more shell of atoms move moved the bands above 1200 cm⁻¹ by a median of under 0.1% (at most 0.9%), and moved or split the lower ones by a median 0.7% (at most 7.4%). The former's intensities of over 10 km/mol changed by a median of under 1% (at most 87%).", "On 10 structures, a cutoff of 800 eV with finer grids (or on a metal a finer k-mesh and semicore shells) moved the bands above 1200 cm⁻¹ by a median 0.4% (at most 0.9%), and moved or split the lower ones by a median 0.2% (at most 2.1%). The former's intensities of over 10 km/mol changed by a median 3% (at most 25%).", "Wavenumbers are unscaled, and are for this one structure at rest, with its periodic images moving in phase. Overtones, Fermi resonances, line widths, temperature, other conformers and sites, and coupling to groups that are held are all left out."], "before_the_step": {"moving_atoms": "Si₃H₃O₃", "modes_given": "9 of 27", "bands": [{"assignment": "O–H stretch of weakly hydrogen-bonded OH on Si", "at": "O105 O106", "modes": 2, "harmonic_per_cm": {"r²SCAN+rVV10": 3772, "rev-vdW-DF2": 3622, "PBEsol": 3587}, "with_anharmonicity_per_cm": 3582, "harmonic_with_D_per_cm": 2747, "normal_intensity_km_per_mol": {"r²SCAN+rVV10": 10, "rev-vdW-DF2": 7.2, "PBEsol": 4.4}, "bond_Å": {"r²SCAN+rVV10": 0.964, "rev-vdW-DF2": 0.976, "PBEsol": 0.979}, "force_constant_eV_per_Å2": 48.9, "hydrogen_bond": "2.55 Å from H to O"}, {"assignment": "O–H stretch of weakly hydrogen-bonded OH on Si", "at": "O97", "modes": 1, "harmonic_per_cm": {"r²SCAN+rVV10": 3697, "rev-vdW-DF2": 3540, "PBEsol": 3493}, "with_anharmonicity_per_cm": 3500, "harmonic_with_D_per_cm": 2693, "bond_Å": {"r²SCAN+rVV10": 0.968, "rev-vdW-DF2": 0.981, "PBEsol": 0.985}, "force_constant_eV_per_Å2": 47.1, "hydrogen_bond": "2.29 Å from H to O"}, {"assignment": "bend of OH on Si", "at": "O97", "share_percent": 63, "mixed_with": "Si–O stretch of OH on Si (20%); motion of the slab's own bonds (17%)", "modes": 1, "harmonic_per_cm": {"r²SCAN+rVV10": 979, "rev-vdW-DF2": 974, "PBEsol": 989}}, {"assignment": "Si–O stretch of OH on Si", "at": "O105 O106", "share_percent": 49, "mixed_with": "bend of OH on Si (27%); motion of the slab's own bonds (23%)", "modes": 2, "harmonic_per_cm": {"r²SCAN+rVV10": 954, "rev-vdW-DF2": 939, "PBEsol": 949}, "bond_Å": {"r²SCAN+rVV10": 1.629, "rev-vdW-DF2": 1.644, "PBEsol": 1.641}, "force_constant_eV_per_Å2": 26.5}, {"assignment": "Si–O stretch of OH on Si", "at": "O97 O105 O106", "share_percent": 52, "mixed_with": "bend of OH on Si (29%); motion of the slab's own bonds (18%)", "modes": 3, "harmonic_per_cm": {"r²SCAN+rVV10": 907, "rev-vdW-DF2": 883, "PBEsol": 894}, "range_per_cm": [890, 916], "by_field_per_cm": {"normal": 913, "in_plane": 903}, "bond_Å": {"r²SCAN+rVV10": 1.63, "rev-vdW-DF2": 1.645, "PBEsol": 1.641}, "force_constant_eV_per_Å2": 26.3}], "strongest_left_out_for_their_coupling": ["torsion of OH on Si"], "agreement": "rev-vdW-DF2's wavenumbers lie a mean 2.6% below r²SCAN+rVV10's, and it agrees on the order of 4 of 4 pairs of bands 20 to 200 cm⁻¹ apart. PBEsol's wavenumbers lie a mean 2.3% below r²SCAN+rVV10's, and it agrees on the order of 4 of 4 pairs of bands 20 to 200 cm⁻¹ apart.", "positions_Å": "Si73 4.94 7.49 11.13; Si81 4.99 12.28 11.49; Si82 1.27 15.45 11.49; O97 5.18 8.17 12.60; H101 6.09 8.13 12.93; O105 4.64 11.54 12.91; O106 0.92 14.72 12.91; H109 5.03 10.68 13.07; H110 1.30 13.85 13.07"}, "after_the_step": {"moving_atoms": "HfSi₃C₁₃H₁₉O₃", "modes_given": "79 of 117", "bands": [{"assignment": "O–H stretch of weakly hydrogen-bonded OH on Si", "at": "O97", "modes": 1, "harmonic_per_cm": {"r²SCAN+rVV10": 3739, "rev-vdW-DF2": 3596, "PBEsol": 3555}, "with_anharmonicity_per_cm": 3544, "harmonic_with_D_per_cm": 2723, "bond_Å": {"r²SCAN+rVV10": 0.966, "rev-vdW-DF2": 0.977, "PBEsol": 0.981}, "force_constant_eV_per_Å2": 48.0, "hydrogen_bond": "2.44 Å from H to O"}, {"assignment": "O–H stretch of hydrogen-bonded OH on Si", "at": "O106", "modes": 1, "harmonic_per_cm": {"r²SCAN+rVV10": 3594, "rev-vdW-DF2": 3469, "PBEsol": 3371}, "with_anharmonicity_per_cm": 3370, "harmonic_with_D_per_cm": 2618, "bond_Å": {"r²SCAN+rVV10": 0.971, "rev-vdW-DF2": 0.982, "PBEsol": 0.989}, "force_constant_eV_per_Å2": 44.2, "hydrogen_bond": "2.19 Å from H to C"}, {"assignment": "C–H stretch of CH on two C and Hf", "modes": 8, "harmonic_per_cm": {"r²SCAN+rVV10": 3220, "rev-vdW-DF2": 3137, "PBEsol": 3142}, "range_per_cm": [3201, 3235], "by_field_per_cm": {"normal": 3224, "in_plane": 3219}, "with_anharmonicity_per_cm": 3095, "harmonic_with_D_per_cm": 2387, "normal_intensity_km_per_mol": {"r²SCAN+rVV10": 6.8, "rev-vdW-DF2": 6.6, "PBEsol": 15}, "in_plane_intensity_km_per_mol": {"PBEsol": 39}, "bond_Å": {"r²SCAN+rVV10": 1.081, "rev-vdW-DF2": 1.089, "PBEsol": 1.091}, "force_constant_eV_per_Å2": 33.6}, {"assignment": "antisymmetric C–H stretch of CH₃ on C", "at": "C116 C129", "modes": 4, "harmonic_per_cm": {"r²SCAN+rVV10": 3092, "rev-vdW-DF2": 3007, "PBEsol": 3025}, "range_per_cm": [3073, 3125], "with_anharmonicity_per_cm": 2962, "harmonic_with_D_per_cm": 2289, "normal_intensity_km_per_mol": {"r²SCAN+rVV10": 9.0, "rev-vdW-DF2": 8.3, "PBEsol": 5.8}, "in_plane_intensity_km_per_mol": {"PBEsol": 19}, "bond_Å": {"r²SCAN+rVV10": 1.093, "rev-vdW-DF2": 1.102, "PBEsol": 1.103}, "force_constant_eV_per_Å2": 29.9}, {"assignment": "antisymmetric C–H stretch of CH₃ on Hf", "at": "C140", "modes": 2, "harmonic_per_cm": {"r²SCAN+rVV10": 3074, "rev-vdW-DF2": 2992, "PBEsol": 3018}, "range_per_cm": [3064, 3082], "by_field_per_cm": {"normal": 3082, "in_plane": 3067}, "with_anharmonicity_per_cm": 2944, "harmonic_with_D_per_cm": 2274, "normal_intensity_km_per_mol": {"r²SCAN+rVV10": 9.3, "rev-vdW-DF2": 9.5, "PBEsol": 6.4}, "in_plane_intensity_km_per_mol": {"PBEsol": 11}, "bond_Å": {"r²SCAN+rVV10": 1.097, "rev-vdW-DF2": 1.105, "PBEsol": 1.106}, "force_constant_eV_per_Å2": 29.5}, {"assignment": "symmetric C–H stretch of CH₃ on C", "at": "C116 C129", "modes": 2, "harmonic_per_cm": {"r²SCAN+rVV10": 3014, "rev-vdW-DF2": 2938, "PBEsol": 2949}, "range_per_cm": [3011, 3016], "with_anharmonicity_per_cm": 2884, "harmonic_with_D_per_cm": 2169, "normal_intensity_km_per_mol": {"r²SCAN+rVV10": 0.4, "rev-vdW-DF2": 0.1, "PBEsol": 0.3}, "in_plane_intensity_km_per_mol": {"PBEsol": 33}, "bond_Å": {"r²SCAN+rVV10": 1.094, "rev-vdW-DF2": 1.103, "PBEsol": 1.104}, "force_constant_eV_per_Å2": 29.6}, {"assignment": "symmetric C–H stretch of CH₃ on Hf", "at": "C140", "modes": 1, "harmonic_per_cm": {"r²SCAN+rVV10": 2972, "rev-vdW-DF2": 2897, "PBEsol": 2908}, "with_anharmonicity_per_cm": 2842, "harmonic_with_D_per_cm": 2128, "normal_intensity_km_per_mol": {"r²SCAN+rVV10": 3.8, "rev-vdW-DF2": 3.7, "PBEsol": 3.8}, "in_plane_intensity_km_per_mol": {"PBEsol": 36}, "bond_Å": {"r²SCAN+rVV10": 1.097, "rev-vdW-DF2": 1.105, "PBEsol": 1.107}, "force_constant_eV_per_Å2": 29.3}, {"assignment": "C–C stretch of CH on two C and Hf", "at": "C114 C117 C127 C130", "share_percent": 36, "mixed_with": "bend of CH on two C and Hf (27%); C–C stretch of CH₃ on C (15%)", "modes": 2, "harmonic_per_cm": {"r²SCAN+rVV10": 1520, "rev-vdW-DF2": 1484, "PBEsol": 1493}, "range_per_cm": [1518, 1522], "harmonic_with_D_per_cm": 1476, "normal_intensity_km_per_mol": {"r²SCAN+rVV10": 1.6, "rev-vdW-DF2": 1.6, "PBEsol": 2.0}, "in_plane_intensity_km_per_mol": {"PBEsol": 28}, "bond_Å": {"r²SCAN+rVV10": 1.418, "rev-vdW-DF2": 1.423, "PBEsol": 1.421}, "force_constant_eV_per_Å2": 28.4}, {"assignment": "antisymmetric deformation of CH₃ on C", "at": "C116 C129", "share_percent": 78, "modes": 4, "harmonic_per_cm": {"r²SCAN+rVV10": 1489, "rev-vdW-DF2": 1446, "PBEsol": 1426}, "range_per_cm": [1469, 1503], "harmonic_with_D_per_cm": 1062, "normal_intensity_km_per_mol": {"r²SCAN+rVV10": 14, "rev-vdW-DF2": 13, "PBEsol": 14}, "in_plane_intensity_km_per_mol": {"PBEsol": 32}}, {"assignment": "antisymmetric deformation of CH₃ on Hf", "at": "C140", "modes": 2, "harmonic_per_cm": {"r²SCAN+rVV10": 1444, "rev-vdW-DF2": 1406, "PBEsol": 1381}, "harmonic_with_D_per_cm": 1048, "normal_intensity_km_per_mol": {"r²SCAN+rVV10": 2.5, "rev-vdW-DF2": 2.9, "PBEsol": 3.6}, "in_plane_intensity_km_per_mol": {"PBEsol": 2.0}}, {"assignment": "C–C stretch of CH on two C and Hf", "share_percent": 52, "mixed_with": "bend of CH on two C and Hf (23%)", "modes": 6, "harmonic_per_cm": {"r²SCAN+rVV10": 1419, "rev-vdW-DF2": 1386, "PBEsol": 1389}, "range_per_cm": [1374, 1451], "harmonic_with_D_per_cm": 1362, "normal_intensity_km_per_mol": {"r²SCAN+rVV10": 2.2, "rev-vdW-DF2": 1.8, "PBEsol": 4.1}, "in_plane_intensity_km_per_mol": {"PBEsol": 16}, "bond_Å": {"r²SCAN+rVV10": 1.416, "rev-vdW-DF2": 1.421, "PBEsol": 1.419}, "force_constant_eV_per_Å2": 29.0}, {"assignment": "umbrella of CH₃ on C", "at": "C116 C129", "modes": 2, "harmonic_per_cm": {"r²SCAN+rVV10": 1400, "rev-vdW-DF2": 1367, "PBEsol": 1344}, "normal_intensity_km_per_mol": {"r²SCAN+rVV10": 0.5, "rev-vdW-DF2": 0.4, "PBEsol": 0.9}, "in_plane_intensity_km_per_mol": {"PBEsol": 7.3}}, {"assignment": "C–C stretch of CH on two C and Hf", "at": "C118 C119 C131 C132", "share_percent": 38, "mixed_with": "bend of CH on two C and Hf (28%); C–C stretch of CH₃ on C (21%)", "modes": 2, "harmonic_per_cm": {"r²SCAN+rVV10": 1270, "rev-vdW-DF2": 1244, "PBEsol": 1254}, "range_per_cm": [1261, 1276], "harmonic_with_D_per_cm": 1222, "normal_intensity_km_per_mol": {"r²SCAN+rVV10": 0.1, "rev-vdW-DF2": 0.0, "PBEsol": 0.0}, "in_plane_intensity_km_per_mol": {"PBEsol": 2.3}, "bond_Å": {"r²SCAN+rVV10": 1.414, "rev-vdW-DF2": 1.42, "PBEsol": 1.417}, "force_constant_eV_per_Å2": 29.3}, {"assignment": "bend of CH on two C and Hf", "share_percent": 74, "modes": 2, "harmonic_per_cm": {"r²SCAN+rVV10": 1257, "rev-vdW-DF2": 1224, "PBEsol": 1210}, "range_per_cm": [1255, 1259], "harmonic_with_D_per_cm": 1001, "normal_intensity_km_per_mol": {"r²SCAN+rVV10": 3.2, "rev-vdW-DF2": 3.0, "PBEsol": 4.1}, "in_plane_intensity_km_per_mol": {"PBEsol": 4.3}}, {"assignment": "umbrella of CH₃ on Hf", "at": "C140", "modes": 1, "harmonic_per_cm": {"r²SCAN+rVV10": 1145, "rev-vdW-DF2": 1116, "PBEsol": 1082}, "harmonic_with_D_per_cm": 886, "normal_intensity_km_per_mol": {"r²SCAN+rVV10": 0.1, "rev-vdW-DF2": 0.0, "PBEsol": 0.1}}, {"assignment": "bend of CH on two C and Hf", "share_percent": 65, "mixed_with": "C–C stretch of CH on two C and Hf (25%)", "modes": 6, "harmonic_per_cm": {"r²SCAN+rVV10": 1069, "rev-vdW-DF2": 1042, "PBEsol": 1038}, "range_per_cm": [1053, 1093], "harmonic_with_D_per_cm": 800}, {"assignment": "rock of CH₃ on C", "at": "C116 C129", "share_percent": 72, "modes": 2, "harmonic_per_cm": {"r²SCAN+rVV10": 1045, "rev-vdW-DF2": 1016, "PBEsol": 997}, "harmonic_with_D_per_cm": 858}, {"assignment": "Si–O stretch of O on Hf and Si", "at": "O105", "share_percent": 74, "modes": 1, "harmonic_per_cm": {"r²SCAN+rVV10": 1033, "rev-vdW-DF2": 997, "PBEsol": 1008}, "harmonic_with_D_per_cm": 1034, "bond_Å": {"r²SCAN+rVV10": 1.598, "rev-vdW-DF2": 1.612, "PBEsol": 1.61}, "force_constant_eV_per_Å2": 28.2}, {"assignment": "rock of CH₃ on C", "at": "C116 C129", "share_percent": 67, "modes": 2, "harmonic_per_cm": {"r²SCAN+rVV10": 989, "rev-vdW-DF2": 963, "PBEsol": 949}, "range_per_cm": [988, 994], "harmonic_with_D_per_cm": 779, "normal_intensity_km_per_mol": {"r²SCAN+rVV10": 1.6, "rev-vdW-DF2": 2.1, "PBEsol": 2.2}}, {"assignment": "Si–O stretch of OH on Si", "at": "O97 O106", "share_percent": 51, "mixed_with": "bend of OH on Si (25%); motion of the slab's own bonds (21%)", "modes": 2, "harmonic_per_cm": {"r²SCAN+rVV10": 969, "rev-vdW-DF2": 948, "PBEsol": 964}, "range_per_cm": [967, 978], "by_field_per_cm": {"normal": 973, "in_plane": 968}, "harmonic_with_D_per_cm": 911, "bond_Å": {"r²SCAN+rVV10": 1.622, "rev-vdW-DF2": 1.636, "PBEsol": 1.632}, "force_constant_eV_per_Å2": 27.4}, {"assignment": "Si–O stretch of OH on Si", "at": "O106", "share_percent": 49, "mixed_with": "bend of OH on Si (31%); motion of the slab's own bonds (16%)", "modes": 1, "harmonic_per_cm": {"r²SCAN+rVV10": 925, "rev-vdW-DF2": 896, "PBEsol": 912}, "bond_Å": {"r²SCAN+rVV10": 1.621, "rev-vdW-DF2": 1.636, "PBEsol": 1.632}, "force_constant_eV_per_Å2": 27.3}, {"assignment": "bend of OH on Si", "at": "O97", "share_percent": 51, "mixed_with": "Si–O stretch of OH on Si (31%)", "modes": 1, "harmonic_per_cm": {"r²SCAN+rVV10": 888, "rev-vdW-DF2": 874, "PBEsol": 895}}, {"assignment": "bend of CH on two C and Hf", "share_percent": 78, "modes": 6, "harmonic_per_cm": {"r²SCAN+rVV10": 882, "rev-vdW-DF2": 855, "PBEsol": 854}, "range_per_cm": [861, 953], "by_field_per_cm": {"normal": 894, "in_plane": 880}, "harmonic_with_D_per_cm": 704}, {"assignment": "skeletal bend at CH on two C and Hf", "share_percent": 58, "mixed_with": "skeletal bend at Hf on 11 C and O (18%)", "modes": 2, "harmonic_per_cm": {"r²SCAN+rVV10": 870, "rev-vdW-DF2": 844, "PBEsol": 840}, "harmonic_with_D_per_cm": 867, "normal_intensity_km_per_mol": {"r²SCAN+rVV10": 0.6, "rev-vdW-DF2": 0.5, "PBEsol": 0.8}}, {"assignment": "bend of CH on two C and Hf", "modes": 4, "harmonic_per_cm": {"r²SCAN+rVV10": 811, "rev-vdW-DF2": 787, "PBEsol": 784}, "range_per_cm": [801, 846], "by_field_per_cm": {"normal": 818, "in_plane": 810}, "harmonic_with_D_per_cm": 628}, {"assignment": "rock of CH₃ on Hf", "at": "C140", "modes": 1, "harmonic_per_cm": {"r²SCAN+rVV10": 761, "rev-vdW-DF2": 741, "PBEsol": 740}, "harmonic_with_D_per_cm": 570, "normal_intensity_km_per_mol": {"r²SCAN+rVV10": 0.5, "rev-vdW-DF2": 0.6, "PBEsol": 1.8}}, {"assignment": "C–C stretch of CH₃ on C", "at": "C116 C129", "share_percent": 41, "mixed_with": "skeletal bend at C on three C and Hf (26%)", "modes": 2, "harmonic_per_cm": {"r²SCAN+rVV10": 643, "rev-vdW-DF2": 627, "PBEsol": 629}, "range_per_cm": [639, 643], "harmonic_with_D_per_cm": 585, "normal_intensity_km_per_mol": {"r²SCAN+rVV10": 0.5, "rev-vdW-DF2": 1.4, "PBEsol": 0.6}, "bond_Å": {"r²SCAN+rVV10": 1.496, "rev-vdW-DF2": 1.501, "PBEsol": 1.493}, "force_constant_eV_per_Å2": 21.7}, {"assignment": "skeletal bend at C on three C and Hf", "at": "C115 C128", "share_percent": 55, "mixed_with": "skeletal bend at CH on two C and Hf (22%)", "modes": 2, "harmonic_per_cm": {"r²SCAN+rVV10": 631, "rev-vdW-DF2": 609, "PBEsol": 615}, "harmonic_with_D_per_cm": 556}, {"assignment": "skeletal bend at CH on two C and Hf", "share_percent": 68, "modes": 2, "harmonic_per_cm": {"r²SCAN+rVV10": 625, "rev-vdW-DF2": 602, "PBEsol": 608}, "harmonic_with_D_per_cm": 551, "normal_intensity_km_per_mol": {"r²SCAN+rVV10": 0.1, "rev-vdW-DF2": 0.2, "PBEsol": 0.2}, "in_plane_intensity_km_per_mol": {"PBEsol": 0.2}}, {"assignment": "rock of CH₃ on Hf", "at": "C140", "modes": 1, "harmonic_per_cm": {"r²SCAN+rVV10": 598, "rev-vdW-DF2": 586, "PBEsol": 584}, "harmonic_with_D_per_cm": 456}, {"assignment": "torsion of OH on Si", "at": "O106", "share_percent": 56, "mixed_with": "Hf–C stretch of CH₃ on Hf (37%)", "modes": 1, "harmonic_per_cm": {"r²SCAN+rVV10": 492, "rev-vdW-DF2": 474, "PBEsol": 519}, "normal_intensity_km_per_mol": {"r²SCAN+rVV10": 1.0, "rev-vdW-DF2": 0.6, "PBEsol": 7.2}}, {"assignment": "Hf–C stretch of CH₃ on Hf", "at": "C140", "share_percent": 61, "mixed_with": "torsion of OH on Si (35%)", "modes": 1, "harmonic_per_cm": {"r²SCAN+rVV10": 469, "rev-vdW-DF2": 450, "PBEsol": 462}, "bond_Å": {"r²SCAN+rVV10": 2.261, "rev-vdW-DF2": 2.271, "PBEsol": 2.266}, "force_constant_eV_per_Å2": 8.2}, {"assignment": "skeletal bend at CH on two C and Hf", "at": "C114 C117 C127 C130", "share_percent": 27, "mixed_with": "skeletal bend at C on three C and Hf (24%); Hf–C stretch of C on three C and Hf (17%)", "modes": 2, "harmonic_per_cm": {"r²SCAN+rVV10": 361, "rev-vdW-DF2": 349, "PBEsol": 353}, "range_per_cm": [358, 366], "harmonic_with_D_per_cm": 332, "normal_intensity_km_per_mol": {"r²SCAN+rVV10": 1.6, "rev-vdW-DF2": 1.4, "PBEsol": 1.4}}], "strongest_left_out_for_their_coupling": ["torsion of OH on Si", "skeletal bend at Si on four O", "skeletal bend at C on three C and Hf", "Hf–O stretch of O on Hf and Si"], "agreement": "rev-vdW-DF2's wavenumbers lie a mean 2.8% below r²SCAN+rVV10's, and it agrees on the order of 95 of 95 pairs of bands 20 to 200 cm⁻¹ apart. PBEsol's wavenumbers lie a mean 2.6% below r²SCAN+rVV10's, and it agrees on the order of 93 of 95 pairs of bands 20 to 200 cm⁻¹ apart."}, "difference_spectrum": {"about": "r²SCAN+rVV10's harmonic spectrum of the moving groups alone, after the step less before, for a field along the normal, with Gaussian lines 20 cm⁻¹ wide at half height. These are its largest peaks above 1120 cm⁻¹ that come from the bands given, each as the km/mol of one line of the same height. A band that only shifts makes a loss beside a gain, though one of the two can be too low or too weak to be listed. Gases aren't included. Nor are any groups that were held, whose intensities can change by as much or more, as an adsorbate screens or turns them.", "peaks": [{"per_cm": 3772, "loss": 10, "mostly": "O–H stretch of weakly hydrogen-bonded OH on Si"}, {"per_cm": 3739, "mostly": "O–H stretch of weakly hydrogen-bonded OH on Si"}, {"per_cm": 3697, "mostly": "O–H stretch of weakly hydrogen-bonded OH on Si"}, {"per_cm": 3594, "mostly": "O–H stretch of hydrogen-bonded OH on Si"}, {"per_cm": 3227, "gain": 4.1, "mostly": "C–H stretch of CH on two C and Hf"}, {"per_cm": 3082, "mostly": "antisymmetric C–H stretch of CH₃ on Hf"}, {"per_cm": 2972, "gain": 3.8, "mostly": "symmetric C–H stretch of CH₃ on Hf"}, {"per_cm": 1493, "gain": 7.6, "mostly": "antisymmetric deformation of CH₃ on C"}, {"per_cm": 1470, "gain": 5.0, "mostly": "antisymmetric deformation of CH₃ on C"}, {"per_cm": 1443, "gain": 3.6, "mostly": "antisymmetric deformation of CH₃ on Hf"}, {"per_cm": 1255, "mostly": "bend of CH on two C and Hf"}], "held_groups": "By PBEsol's forces in fields of ±0.1 V/Å, and with each bond as a local mode, the held bonds' stretches' summed normal intensity goes from 35 to 62 km/mol for 5 O–H."}, "run_times": ["r²SCAN+rVV10 relaxation in VASP, after a rough warm-up in PBEsol, 2 runs (112 to 142 atoms): 509 to 2,674 s each on 32 vCPUs (AMD EPYC).", "r²SCAN+rVV10 force constants and dipole derivatives by finite differences in VASP, after a rough warm-up in PBEsol, 16 runs (112 to 142 atoms): 1,091 to 8,647 s each on 32 vCPUs (AMD EPYC, Intel Xeon).", "rev-vdW-DF2 relaxation in VASP, after a rough warm-up in PBEsol, 2 runs (112 to 142 atoms): 1,349 to 1,979 s each on 16 vCPUs (AMD EPYC, Intel Xeon).", "rev-vdW-DF2 force constants and dipole derivatives by finite differences in VASP, after a rough warm-up in PBEsol, 11 runs (112 to 142 atoms): 891 to 12,524 s each on 16 vCPUs (AMD EPYC, Intel Xeon).", "PBEsol relaxation in VASP, after a rough warm-up in PBEsol, 2 runs (112 to 142 atoms): 649 to 1,808 s each on 16 vCPUs (AMD EPYC, Intel Xeon).", "PBEsol force constants and dipole derivatives by finite differences in VASP, after a rough warm-up in PBEsol, 11 runs (112 to 142 atoms): 567 to 5,810 s each on 16 vCPUs (AMD EPYC, Intel Xeon).", "PBEsol Born charges by perturbation theory in VASP, after a rough warm-up in PBEsol, 2 runs (112 to 142 atoms): 2,656 to 12,683 s each on 16 vCPUs (AMD EPYC, Intel Xeon).", "PBEsol forces in two fields along the normal in VASP, after a rough warm-up in PBEsol, 2 runs (112 to 142 atoms): 276 to 397 s each on 16 vCPUs (AMD EPYC)."]}